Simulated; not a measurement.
{"formula": "La2IrSn2", "space_group": "C2/m", "property": "electric field gradients and quadrupole couplings", "method": {"name": "r²SCAN", "program": "dft", "known_error": "These runs use's own PAW data, which differ from the ground state's."}, "notes": ["The gradients are for atoms at rest. Vzz is the tensor's principal value of largest size. A coupling is the size of eQVzz/h, for the isotope's tabulated quadrupole moment Q (Stone, IAEA, INDC(NDS)-0833, 2021). A site's number counts its element's sites in the structure's order.", "Spin–orbit coupling is left out, which can move the gradients at and beside Ir and Sn. In our tests it moved some heavy elements' by next to nothing, and Bi's in Bi₂Se₃ by over half."], "caution": "Some of these results are doubtful; see the notes after them.", "values": {"sites": {"La1": {"Vzz_1e21_V_per_m2": 4.33, "asymmetry": 0.81, "isotope": "139La", "quadrupole_coupling_size_MHz": 21.6, "highest_NQR_line_MHz": 4.3}, "La2": {"Vzz_1e21_V_per_m2": 7.76, "asymmetry": 0.6, "isotope": "139La", "quadrupole_coupling_size_MHz": 38.6, "highest_NQR_line_MHz": 7.97}, "Ir": {"Vzz_1e21_V_per_m2": 31.8, "asymmetry": 0.41, "Vzz_axis": "at 89° to its shortest bond (to Sn)", "isotope": "191Ir", "quadrupole_coupling_size_MHz": 628, "highest_NQR_line_MHz": 323}, "Sn1": {"Vzz_1e21_V_per_m2": 7.13, "asymmetry": 0.55}, "Sn2": {"Vzz_1e21_V_per_m2": 15.1, "asymmetry": 0.86}}}, "structure": {"cell": {"a": 12.049, "b": 4.262, "c": 12.606, "beta": 118.66}, "sites": [["La", "4i", 0.0855, 0, 0.3819], ["La", "4i", 0.2805, 0, 0.8559], ["Ir", "4i", 0.4294, 0, 0.2068], ["Sn", "4i", 0.0343, 0, 0.9075], ["Sn", "4i", 0.3711, 0, 0.3882]], "relaxed_in": "r²SCAN", "starting_structure": "a guess, made by putting other elements into a known structure and scaling its cell"}, "ground_state": {"method": "r²SCAN", "program": "dft", "energy_above_hull_meV_per_atom": 50, "magnetic_order": "none"}, "notes_on_the_results": {"notes": ["By Löwdin's projections in the DFT code, Ir's d orbitals hold 8.14 electrons, and dxy + dx²−y² − (dxz + dyz)/2 − dz² is −0.13, with z along the axis of Vzz. These counts move charge from anions to cations, so they compare only between sites with like neighbours, and to about 0.03 electron. A positive imbalance makes Vzz more positive, but uneven p orbitals, which aren't counted, often outweigh it.", "The gradient at Ir is less sure than the known error says.", "At La1, La2, Sn1 and Sn2, a coarser mesh of k-points may change the gradient by up to a quarter, or by 0.04 × 10²¹ V/m² where it is small.", "Where the asymmetry is near 1, Vzz's sign and axis say little.", "The remaining notes are on the crystal's structure and ground state.", "Another structure of this formula, one from Alexandria in space group C2/m too but with its atoms arranged differently, lies 31 meV per atom below the crystal."]}, "run_times": {"this_property": ["r²SCAN single point with electric field gradients (10 atoms, 1,600 k-points): 2.2 min on 16 vCPUs (Intel Xeon).", "r²SCAN single point with electric field gradients on a coarser k-mesh as a check (10 atoms, 675 k-points): 4.6 min on 4 vCPUs (Intel Xeon).", "r²SCAN single point (10 atoms, 320 k-points): 27 s on 16 vCPUs (AMD EPYC).", "Together these used 61 vCPU-minutes."]}}